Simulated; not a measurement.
{"formula": "Sr2Pd6AlAs", "space_group": "R-3m", "property": "orbital make-up of the electronic states", "method": {"name": "r²SCAN, with Löwdin's projections of the states", "program": "our DFT code", "known_error": "In our tests on 61 crystals, our DFT code and VASP agreed within 0.05 eV on a centre and 1 point on a share nine times in ten, but another choice of orbitals often changes a share by 10 to 60% of itself, and typically moves a centre by 0.1 eV, or by 0.3 for an early metal's d and 0.7 for a metal's p."}, "notes": ["Our DFT code projects the states on free atoms' orbitals, made orthogonal by Löwdin's method, and our own script averages over energy, so counts and shares are approximate.", "A shell's centre is the mean energy of the middle 80% of its filled states, over all its element's atoms, and its marks are the means around their 10% and 90% points. Its count includes its share of the bonds, so a formally empty shell has one too.", "Energies are from the Fermi level, and states are counted down to −12 eV, or −17 for Al 3p, As 4s and As 4p. A shell may have gaps between its marks, so its centre is a mean and needn't be a level. Weight in a distant band can pull a mark far out, and the centre too.", "Densities of states are of both spins, and are converged to about 5%, except beside narrow peaks and in dips. Those at the Fermi level are averaged over about 0.1 eV, so beside a steep edge they take in its tail.", "The rest of the states lies in shells that aren't named, such as most elements' outer s, or in no orbital, as between the atoms. Most metals' empty p shells aren't projected on, so their neighbours' counts and shares take in part of that weight.", "The empty d shell of Sr is projected on for the shares, and not for the counts.", "The d shell of Sr is wide enough to take in part of the neighbours' states, so its weight at the Fermi level can be too high."], "caution": "Some of these results are doubtful; see the notes after them.", "values": {"filled_shells": {"Pd 4d": {"electrons_per_atom": 9.4, "centre_eV": -2.57, "lower_mark_eV": -4.2, "upper_mark_eV": -1.2}, "Al 3p": {"electrons_per_atom": 2.2, "centre_eV": -2.49, "lower_mark_eV": -4.6, "upper_mark_eV": -0.4}, "As 4s": {"electrons_per_atom": 1.5, "centre_eV": -11.93, "lower_mark_eV": -12.1, "upper_mark_eV": -7.2}, "As 4p": {"electrons_per_atom": 3.9, "centre_eV": -3.68, "lower_mark_eV": -5.9, "upper_mark_eV": -0.3}}, "states_at_the_fermi_level_per_eV_per_atom": 0.11, "mean_states_per_eV_per_atom_in_ranges_from_the_fermi_level": {"−1.5 to 0 eV": 0.84, "−0.3 to 0 eV": 0.71, "0 to 0.3 eV": 0.051, "0 to 1.5 eV": 0.29}, "shares_at_the_fermi_level_percent": {"Pd 4d": 57, "As 4p": 15, "Sr 4d": 9, "Al 3p": 4, "the rest": 14}, "states_at_the_fermi_level_per_eV_per_atom_of_its_element": {"Sr 4d": 0.053, "Pd 4d": 0.11, "Al 3p": 0.047, "As 4s": 0.001, "As 4p": 0.17}}, "structure": {"cell": {"a": 6.633, "c": 16.619}, "sites": [["Sr", "6c", 0, 0, 0.2824], ["Pd", "18h", 0.1365, 0.8635, 0.1141], ["Al", "3a", 0, 0, 0], ["As", "3b", 0, 0, 0.5]], "relaxed_in": "r²SCAN", "starting_structure": "a calculated one from the Alexandria database"}, "ground_state": {"method": "r²SCAN", "program": "our DFT code", "energy_above_hull_meV_per_atom": 103, "magnetic_order": "none"}, "notes_on_the_results": {"notes": ["Averaged over about 0.1 eV, the curve that gives the ranges' means has 0.366 at its own Fermi level, so the figures at the Fermi level depend much on how the states are smeared and sampled.", "Within 1.5 eV of the Fermi level the density of states, per eV and atom and averaged over about 0.1 eV, is highest (2.40) at the lower end of that range. Within 1.5 eV of the Fermi level it is lowest (0.047) at +0.15 eV.", "The remaining notes are on the crystal's structure and ground state.", "The ground state's bands, in r²SCAN, touch or overlap only slightly, and that functional can close a real gap."]}, "run_times": {"this_property": ["Our DFT code, r²SCAN single point with density of states, 2 runs (10 atoms, 7×7×7 k-mesh, 12×12×12 k-mesh for the density of states): 22 to 24 s each on 16 vCPUs (AMD EPYC).", "Of these, the runs added for the analysis of the shells (methods run: r²SCAN) used 6.4 vCPU-minutes.", "Of these, the runs added for the analysis of the Fermi level (methods run: r²SCAN) used 5.9 vCPU-minutes.", "A calculation may also rest on runs that weren't added for it."]}}